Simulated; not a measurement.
{"material": "amorphous P₀.₇Al₀.₃O₂.₂ on GaSb", "family": "amorphous insulators on silicon, germanium and other cubic channels", "design": {"channel": "GaSb", "host": "P", "guest": "Al", "share": 0.3, "nitrogen": 0}, "what": "one periodic stack of amorphous P₀.₇Al₀.₃O₂.₂ and GaSb(001), with two interfaces", "formula": "Al16Ga48O131P38Sb40", "method": "A stack is periodic, with two abrupt interfaces on GaSb(001), and has no native oxide, interlayer, hydrogen or fixed charge. Both of the channel's faces end in Ga. The insulator has just enough extra anions to take the electrons of the faces' cut bonds. The insulator was melted and quenched between the faces by the learned potential PET-MAD, with every mass set to 25 u, under restraints that keep the channel whole, its back bonds free of anions, the anions apart and the film unpolarised. Then r²SCAN relaxed it for up to about eight steps at one k-point, with the channel's inner planes held, and lined up the two sides by the potentials at their atoms. The insulator's edges are medians over 6 cells of the glass alone, which PET-MAD quenched and r²SCAN relaxed. They are from PBE0 with 1/ε∞ of exact exchange, in one snapshot of PET-MAD's zero-point and 300 K vibrations. The channel's edges are HSE06's at r²SCAN's lattice, with the valence edge raised as spin–orbit coupling raises r²SCAN's. The code is our DFT code, but for the channel's lattice and spin–orbit shift and the glass's ε∞, which are VASP's.", "check_against_measurements": {"summary": "This method failed its check, against internal photoemission from one group on 12 channels and photoemission from seven groups on silicon. Between channels, a change in the insulator's conduction edge over the channel's valence edge was 0.68 eV off (root mean square), where 0.5 was allowed and predicting no change gives 0.70. A change of insulator was 0.69 eV off for electrons, against 0.64, and 0.87 for holes, against 0.92. Without silica, both were about twice as far off as predicting no change. Against internal photoemission, the conduction edges of insulators other than silica lay 0.5 eV too low on silicon, on average, and 0.5 eV too high on germanium. Barriers for holes were 0.7 eV too high on average, and Al₂O₃'s and HfO₂'s on silicon 0.9 to 2.3 eV too high. Nine of the alloy channels weren't compared, SiGe among them. The channel's gap, which the barrier for electrons subtracts, is unchecked, as are the density, the permittivity and the bonds.", "properties": {}}, "caveats": ["The potential feels no long-range field, and it sets where the ions near the interface end up, and so the interface's dipole. Melting eight pairs again in r²SCAN moved their mean barriers by up to 0.7 eV, and the standard errors leave that out.", "A stack has a gap if r²SCAN gives it over 0.3 eV at its one k-point. The others are averaged in, and the mean is unsound if they are the majority.", "By our own rule, a cell is partly crystallised if its cations' strongest Bragg peak is over half a perfect crystal's. Glassy ones have 0.15 to 0.4 of it, and some lie between.", "The hybrid's gaps of these glasses can miss those of real films by about 2 eV either way. Silica's is 9.9 eV against a measured 8.9 (Afanas'ev and Stesmans, 2000)."], "this_stack": {"electron_barrier_ev": 3.869, "hole_barrier_ev": 4.758, "r2scan_gap_at_one_k_point_ev": 0.248}, "mean_of_all_stacks": {"electron_barrier_ev": 4.07, "hole_barrier_ev": 4.557, "percent_with_a_gap": 50.0}, "partly_crystallised": false, "strongest_bragg_peak_of_the_cations": 0.313, "mean_atom_of_the_channel_faces": {"bonds_to_insulator_anions": 2.062, "bonds_to_insulator_cations": 0.0, "bonds_along_the_face": 0.0, "share_with_under_four_bonds": 0.062}, "largest_force_left_ev_angstrom": 0.237, "quench_ps": 14.7, "structure_from_learned_potential": {"lattice_angstrom": [[12.272, 0.0, 0.0], [0.0, 12.272, 0.0], [0.0, 0.0, 35.384]], "sites_fractional": [["Ga", 0.9786, 0.9628, 0.4358], ["Ga", 0.2752, 0.2051, 0.4396], ["Ga", 0.9946, 0.5102, 0.4333], ["Ga", 0.2695, 0.7493, 0.4369], ["Ga", 0.5432, 0.0427, 0.4286], ["Ga", 0.7501, 0.2139, 0.4299], ["Ga", 0.5198, 0.507, 0.4404], ["Ga", 0.7876, 0.7789, 0.4247], ["Sb", 0.1312, 0.3629, 0.3988], ["Sb", 0.3882, 0.1254, 0.3837], ["Sb", 0.1294, 0.864, 0.393], ["Sb", 0.3915, 0.6256, 0.392], ["Sb", 0.635, 0.3735, 0.3938], ["Sb", 0.8907, 0.1135, 0.3877], ["Sb", 0.6302, 0.8817, 0.3883], ["Sb", 0.8776, 0.6222, 0.3848], ["Ga", 0.0081, 0.2547, 0.3488], ["Ga", 0.2462, 0.9956, 0.3484], ["Ga", 0.005, 0.7523, 0.3465], ["Ga", 0.2519, 0.4962, 0.352], ["Ga", 0.5086, 0.262, 0.3463], ["Ga", 0.7538, 0.0028, 0.3457], ["Ga", 0.5034, 0.7535, 0.3472], ["Ga", 0.7462, 0.4983, 0.3467], ["Sb", 0.125, 0.125, 0.3035], ["Sb", 0.375, 0.375, 0.3035], ["Sb", 0.125, 0.625, 0.3035], ["Sb", 0.375, 0.875, 0.3035], ["Sb", 0.625, 0.125, 0.3035], ["Sb", 0.875, 0.375, 0.3035], ["Sb", 0.625, 0.625, 0.3035], ["Sb", 0.875, 0.875, 0.3035], ["Ga", 0.0, 0.0, 0.2601], ["Ga", 0.25, 0.25, 0.2601], ["Ga", 0.0, 0.5, 0.2601], ["Ga", 0.25, 0.75, 0.2601], ["Ga", 0.5, 0.0, 0.2601], ["Ga", 0.75, 0.25, 0.2601], ["Ga", 0.5, 0.5, 0.2601], ["Ga", 0.75, 0.75, 0.2601], ["Sb", 0.125, 0.375, 0.2168], ["Sb", 0.375, 0.125, 0.2168], ["Sb", 0.125, 0.875, 0.2168], ["Sb", 0.375, 0.625, 0.2168], ["Sb", 0.625, 0.375, 0.2168], ["Sb", 0.875, 0.125, 0.2168], ["Sb", 0.625, 0.875, 0.2168], ["Sb", 0.875, 0.625, 0.2168], ["Ga", 0.0, 0.25, 0.1734], ["Ga", 0.25, 0.0, 0.1734], ["Ga", 0.0, 0.75, 0.1734], ["Ga", 0.25, 0.5, 0.1734], ["Ga", 0.5, 0.25, 0.1734], ["Ga", 0.75, 0.0, 0.1734], ["Ga", 0.5, 0.75, 0.1734], ["Ga", 0.75, 0.5, 0.1734], ["Sb", 0.125, 0.125, 0.1301], ["Sb", 0.375, 0.375, 0.1301], ["Sb", 0.125, 0.625, 0.1301], ["Sb", 0.375, 0.875, 0.1301], ["Sb", 0.625, 0.125, 0.1301], ["Sb", 0.875, 0.375, 0.1301], ["Sb", 0.625, 0.625, 0.1301], ["Sb", 0.875, 0.875, 0.1301], ["Ga", 0.9943, 0.0031, 0.0871], ["Ga", 0.2563, 0.2438, 0.0893], ["Ga", 0.9957, 0.5055, 0.0876], ["Ga", 0.2652, 0.7397, 0.087], ["Ga", 0.498, 0.9959, 0.0845], ["Ga", 0.7601, 0.2429, 0.0864], ["Ga", 0.502, 0.5007, 0.0848], ["Ga", 0.7566, 0.7446, 0.0838], ["Sb", 0.1282, 0.3705, 0.0523], ["Sb", 0.3676, 0.1214, 0.0414], ["Sb", 0.1414, 0.8837, 0.0511], ["Sb", 0.3989, 0.6393, 0.0396], ["Sb", 0.6323, 0.3677, 0.0441], ["Sb", 0.8835, 0.1309, 0.0405], ["Sb", 0.638, 0.8892, 0.0395], ["Sb", 0.8643, 0.6031, 0.0395], ["Ga", 0.0252, 0.2688, 0.9966], ["Ga", 0.2007, 0.0376, 0.0016], ["Ga", 0.991, 0.7619, 0.0234], ["Ga", 0.2682, 0.4895, 0.0146], ["Ga", 0.5277, 0.2169, 0.005], ["Ga", 0.7371, 0.0358, 0.9928], ["Ga", 0.5805, 0.7413, 0.9892], ["Ga", 0.6646, 0.4957, 0.9846], ["P", 0.7369, 0.4226, 0.907], ["O", 0.2929, 0.6221, 0.874], ["Al", 0.9184, 0.589, 0.5369], ["O", 0.5177, 0.4142, 0.6021], ["O", 0.9737, 0.5245, 0.8777], ["O", 0.6072, 0.3363, 0.749], ["O", 0.7217, 0.7917, 0.8778], ["O", 0.1771, 0.265, 0.5396], ["O", 0.137, 0.7206, 0.5336], ["Al", 0.2165, 0.1138, 0.7964], ["O", 0.2177, 0.0083, 0.8265], ["P", 0.6294, 0.4547, 0.6168], ["O", 0.5247, 0.7388, 0.8687], ["O", 0.3691, 0.5818, 0.5813], ["O", 0.9234, 0.0698, 0.5433], ["O", 0.834, 0.2394, 0.4736], ["P", 0.2831, 0.0287, 0.6789], ["O", 0.9459, 0.7153, 0.5563], ["O", 0.4064, 0.4631, 0.471], ["O", 0.2099, 0.1128, 0.6928], ["O", 0.2209, 0.4504, 0.501], ["P", 0.3441, 0.9797, 0.473], ["O", 0.6156, 0.004, 0.6926], ["Al", 0.9775, 0.6612, 0.9095], ["O", 0.0135, 0.9195, 0.8482], ["P", 0.5487, 0.9548, 0.8058], ["O", 0.486, 0.9665, 0.7663], ["P", 0.6628, 0.8102, 0.5405], ["O", 0.171, 0.558, 0.9826], ["O", 0.9894, 0.9775, 0.6494], ["P", 0.9203, 0.9408, 0.8216], ["O", 0.4917, 0.2811, 0.9562], ["P", 0.1861, 0.6121, 0.6667], ["O", 0.5633, 0.6177, 0.8148], ["P", 0.5081, 0.7252, 0.8226], ["P", 0.4277, 0.0649, 0.7455], ["O", 0.8877, 0.2757, 0.9695], ["O", 0.6799, 0.7071, 0.6506], ["O", 0.8108, 0.0516, 0.6772], ["O", 0.5784, 0.9156, 0.9005], ["O", 0.0945, 0.549, 0.6921], ["Al", 0.3903, 0.4414, 0.5832], ["P", 0.3897, 0.6987, 0.593], ["O", 0.7249, 0.49, 0.8715], ["O", 0.5557, 0.1411, 0.8927], ["O", 0.4598, 0.0276, 0.4719], ["O", 0.2043, 0.245, 0.814], ["Al", 0.6758, 0.5243, 0.8244], ["O", 0.0947, 0.3587, 0.6411], ["O", 0.5207, 0.4855, 0.9662], ["O", 0.9786, 0.0397, 0.7163], ["P", 0.9556, 0.5761, 0.7657], ["O", 0.2465, 0.9134, 0.6716], ["O", 0.8728, 0.6554, 0.7569], ["O", 0.3399, 0.8856, 0.4445], ["P", 0.6227, 0.6922, 0.6154], ["O", 0.7585, 0.6524, 0.8258], ["O", 0.3243, 0.2809, 0.4811], ["O", 0.3373, 0.1095, 0.7686], ["O", 0.5844, 0.8301, 0.808], ["O", 0.8761, 0.868, 0.4488], ["P", 0.0117, 0.014, 0.5239], ["P", 0.0515, 0.7808, 0.5565], ["O", 0.269, 0.4061, 0.8492], ["O", 0.9204, 0.7752, 0.9387], ["O", 0.1306, 0.0632, 0.5381], ["O", 0.1852, 0.4232, 0.743], ["O", 0.2218, 0.8846, 0.895], ["O", 0.0825, 0.6071, 0.7599], ["O", 0.6239, 0.1316, 0.9757], ["P", 0.7133, 0.0577, 0.7063], ["P", 0.8667, 0.2428, 0.9284], ["O", 0.4241, 0.9917, 0.582], ["Al", 0.2909, 0.4829, 0.8897], ["O", 0.3005, 0.7482, 0.6158], ["O", 0.4687, 0.9812, 0.8369], ["O", 0.2281, 0.9511, 0.6009], ["O", 0.5722, 0.8913, 0.5311], ["P", 0.029, 0.5033, 0.8413], ["O", 0.1806, 0.0742, 0.9107], ["O", 0.8477, 0.0369, 0.8293], ["O", 0.0022, 0.5695, 0.9472], ["P", 0.8311, 0.3884, 0.5727], ["O", 0.0386, 0.5298, 0.5185], ["O", 0.3298, 0.9372, 0.5136], ["O", 0.0844, 0.8069, 0.5963], ["O", 0.3447, 0.3913, 0.983], ["O", 0.9308, 0.8799, 0.9984], ["O", 0.7991, 0.5965, 0.5084], ["O", 0.1048, 0.0993, 0.7657], ["P", 0.3365, 0.3959, 0.4973], ["O", 0.0736, 0.3816, 0.9641], ["O", 0.8881, 0.4343, 0.4648], ["P", 0.5801, 0.2471, 0.7181], ["P", 0.9077, 0.8893, 0.9553], ["P", 0.1613, 0.4301, 0.6142], ["O", 0.3493, 0.0693, 0.6413], ["O", 0.8459, 0.3498, 0.9035], ["P", 0.1033, 0.4968, 0.9524], ["Al", 0.1056, 0.3974, 0.5277], ["O", 0.6933, 0.1915, 0.7099], ["O", 0.9065, 0.1504, 0.7725], ["P", 0.668, 0.3479, 0.7894], ["O", 0.6468, 0.0256, 0.8069], ["Al", 0.621, 0.2047, 0.9281], ["O", 0.9059, 0.7175, 0.8702], ["P", 0.1023, 0.5006, 0.7325], ["P", 0.162, 0.1638, 0.5621], ["O", 0.7532, 0.4955, 0.9417], ["P", 0.9404, 0.0603, 0.6732], ["O", 0.267, 0.6723, 0.4786], ["P", 0.6903, 0.6301, 0.4917], ["O", 0.1406, 0.7258, 0.6629], ["P", 0.4386, 0.3982, 0.9545], ["O", 0.9488, 0.5338, 0.8084], ["Al", 0.1634, 0.9027, 0.8494], ["O", 0.877, 0.5024, 0.5746], ["O", 0.6487, 0.7819, 0.5846], ["O", 0.1109, 0.6964, 0.8949], ["O", 0.7918, 0.9402, 0.9536], ["O", 0.375, 0.0119, 0.9114], ["O", 0.2812, 0.1352, 0.5777], ["O", 0.6234, 0.6939, 0.5231], ["P", 0.8066, 0.742, 0.8481], ["O", 0.6371, 0.1391, 0.4466], ["O", 0.2493, 0.951, 0.9619], ["O", 0.2961, 0.5878, 0.6794], ["O", 0.2576, 0.0675, 0.464], ["P", 0.3201, 0.0302, 0.6002], ["P", 0.9892, 0.0703, 0.7584], ["O", 0.5174, 0.2873, 0.6866], ["Al", 0.4356, 0.8985, 0.5438], ["P", 0.1804, 0.3174, 0.8478], ["Al", 0.7693, 0.1026, 0.7902], ["O", 0.6977, 0.7062, 0.4583], ["O", 0.0875, 0.1737, 0.5959], ["O", 0.3853, 0.3891, 0.537], ["P", 0.8916, 0.3354, 0.4909], ["P", 0.2581, 0.98, 0.9194], ["O", 0.8975, 0.3082, 0.5958], ["O", 0.7166, 0.2361, 0.7972], ["O", 0.1049, 0.4291, 0.5764], ["O", 0.0282, 0.8895, 0.5333], ["Al", 0.1431, 0.6212, 0.4951], ["O", 0.189, 0.768, 0.8347], ["O", 0.6004, 0.7378, 0.9341], ["O", 0.6186, 0.5333, 0.4806], ["O", 0.7486, 0.4444, 0.7873], ["O", 0.5895, 0.393, 0.8187], ["O", 0.3971, 0.7445, 0.8107], ["O", 0.7727, 0.84, 0.53], ["O", 0.1549, 0.552, 0.6272], ["O", 0.9647, 0.1851, 0.9119], ["O", 0.6442, 0.3444, 0.9137], ["O", 0.0685, 0.6216, 0.4528], ["O", 0.1297, 0.5795, 0.8359], ["Al", 0.0567, 0.0952, 0.9325], ["O", 0.6671, 0.632, 0.0029], ["O", 0.5173, 0.1547, 0.7433], ["O", 0.0244, 0.0236, 0.481], ["Al", 0.4922, 0.0237, 0.8846], ["O", 0.959, 0.1808, 0.6635], ["O", 0.2799, 0.394, 0.611], ["Al", 0.0054, 0.2558, 0.6246], ["O", 0.7561, 0.0311, 0.7456], ["O", 0.3916, 0.0177, 0.7073], ["O", 0.7661, 0.1724, 0.9251], ["O", 0.7103, 0.3857, 0.5849], ["P", 0.6039, 0.7972, 0.8969], ["O", 0.9899, 0.9684, 0.9374], ["O", 0.4932, 0.7006, 0.6201], ["O", 0.4143, 0.7649, 0.5581], ["O", 0.1522, 0.2691, 0.8841], ["O", 0.8226, 0.3565, 0.5294], ["Al", 0.1889, 0.832, 0.6311], ["O", 0.0069, 0.3124, 0.5042], ["O", 0.0973, 0.1368, 0.9793], ["O", 0.84, 0.8378, 0.82], ["O", 0.9657, 0.9532, 0.7797], ["O", 0.0686, 0.3873, 0.8325], ["O", 0.6387, 0.5781, 0.5947], ["O", 0.9741, 0.4684, 0.7406], ["P", 0.1852, 0.6728, 0.8616], ["O", 0.3988, 0.4255, 0.9149], ["O", 0.1728, 0.488, 0.9167]]}, "structure_after_r2scan": {"lattice_angstrom": [[12.272, 0.0, 0.0], [0.0, 12.272, 0.0], [0.0, 0.0, 35.384]], "sites_fractional": [["Ga", 0.9732, 0.9551, 0.4362], ["Ga", 0.2723, 0.2027, 0.4416], ["Ga", 0.9843, 0.516, 0.4337], ["Ga", 0.2681, 0.7485, 0.4375], ["Ga", 0.5385, 0.0434, 0.4292], ["Ga", 0.7474, 0.2142, 0.4289], ["Ga", 0.5133, 0.5011, 0.442], ["Ga", 0.7783, 0.7728, 0.4239], ["Sb", 0.1278, 0.365, 0.401], ["Sb", 0.3835, 0.1274, 0.3838], ["Sb", 0.1272, 0.8624, 0.3931], ["Sb", 0.3906, 0.6236, 0.3933], ["Sb", 0.6324, 0.374, 0.3945], ["Sb", 0.8909, 0.1113, 0.3886], ["Sb", 0.6243, 0.8824, 0.3885], ["Sb", 0.8721, 0.6222, 0.3826], ["Ga", 0.0083, 0.2545, 0.3498], ["Ga", 0.2444, 0.9938, 0.3485], ["Ga", 0.0038, 0.7518, 0.3464], ["Ga", 0.2506, 0.4946, 0.3531], ["Ga", 0.5085, 0.2611, 0.3468], ["Ga", 0.7529, 0.0014, 0.3466], ["Ga", 0.5014, 0.7513, 0.3475], ["Ga", 0.743, 0.495, 0.346], ["Sb", 0.125, 0.125, 0.3035], ["Sb", 0.375, 0.375, 0.3035], ["Sb", 0.125, 0.625, 0.3035], ["Sb", 0.375, 0.875, 0.3035], ["Sb", 0.625, 0.125, 0.3035], ["Sb", 0.875, 0.375, 0.3035], ["Sb", 0.625, 0.625, 0.3035], ["Sb", 0.875, 0.875, 0.3035], ["Ga", 0.0, 0.0, 0.2601], ["Ga", 0.25, 0.25, 0.2601], ["Ga", 0.0, 0.5, 0.2601], ["Ga", 0.25, 0.75, 0.2601], ["Ga", 0.5, 0.0, 0.2601], ["Ga", 0.75, 0.25, 0.2601], ["Ga", 0.5, 0.5, 0.2601], ["Ga", 0.75, 0.75, 0.2601], ["Sb", 0.125, 0.375, 0.2168], ["Sb", 0.375, 0.125, 0.2168], ["Sb", 0.125, 0.875, 0.2168], ["Sb", 0.375, 0.625, 0.2168], ["Sb", 0.625, 0.375, 0.2168], ["Sb", 0.875, 0.125, 0.2168], ["Sb", 0.625, 0.875, 0.2168], ["Sb", 0.875, 0.625, 0.2168], ["Ga", 0.0, 0.25, 0.1734], ["Ga", 0.25, 0.0, 0.1734], ["Ga", 0.0, 0.75, 0.1734], ["Ga", 0.25, 0.5, 0.1734], ["Ga", 0.5, 0.25, 0.1734], ["Ga", 0.75, 0.0, 0.1734], ["Ga", 0.5, 0.75, 0.1734], ["Ga", 0.75, 0.5, 0.1734], ["Sb", 0.125, 0.125, 0.1301], ["Sb", 0.375, 0.375, 0.1301], ["Sb", 0.125, 0.625, 0.1301], ["Sb", 0.375, 0.875, 0.1301], ["Sb", 0.625, 0.125, 0.1301], ["Sb", 0.875, 0.375, 0.1301], ["Sb", 0.625, 0.625, 0.1301], ["Sb", 0.875, 0.875, 0.1301], ["Ga", 0.9919, 0.0051, 0.0863], ["Ga", 0.2547, 0.244, 0.0886], ["Ga", 0.9959, 0.5051, 0.0877], ["Ga", 0.2593, 0.7484, 0.0861], ["Ga", 0.4934, 0.9972, 0.084], ["Ga", 0.7564, 0.2469, 0.0861], ["Ga", 0.4996, 0.504, 0.0847], ["Ga", 0.7547, 0.747, 0.0839], ["Sb", 0.1212, 0.3653, 0.0512], ["Sb", 0.3555, 0.1165, 0.0387], ["Sb", 0.1299, 0.884, 0.0465], ["Sb", 0.3926, 0.6422, 0.0391], ["Sb", 0.6274, 0.371, 0.043], ["Sb", 0.8774, 0.134, 0.0387], ["Sb", 0.6326, 0.8908, 0.039], ["Sb", 0.8583, 0.6003, 0.0404], ["Ga", 0.0095, 0.269, 0.9938], ["Ga", 0.1816, 0.04, 0.9959], ["Ga", 0.9796, 0.759, 0.0194], ["Ga", 0.254, 0.4962, 0.0169], ["Ga", 0.5138, 0.2224, 0.006], ["Ga", 0.7223, 0.0428, 0.9933], ["Ga", 0.565, 0.7389, 0.9913], ["Ga", 0.656, 0.4993, 0.9835], ["P", 0.715, 0.4225, 0.9046], ["O", 0.2644, 0.6147, 0.8727], ["Al", 0.9076, 0.5937, 0.5376], ["O", 0.5084, 0.4075, 0.6029], ["O", 0.9438, 0.5239, 0.8834], ["O", 0.576, 0.3399, 0.7487], ["O", 0.704, 0.8023, 0.8772], ["O", 0.1598, 0.2679, 0.5442], ["O", 0.103, 0.7589, 0.5266], ["Al", 0.1869, 0.1108, 0.7987], ["O", 0.191, 0.9853, 0.817], ["P", 0.6202, 0.4498, 0.6165], ["O", 0.5131, 0.7344, 0.8697], ["O", 0.3634, 0.581, 0.5859], ["O", 0.9165, 0.0978, 0.5314], ["O", 0.8368, 0.2437, 0.4707], ["P", 0.2553, 0.0281, 0.6811], ["O", 0.9279, 0.7192, 0.5589], ["O", 0.3958, 0.4508, 0.4691], ["O", 0.1788, 0.1112, 0.6933], ["O", 0.2131, 0.4366, 0.4992], ["P", 0.3409, 0.9785, 0.4737], ["O", 0.5907, 0.0069, 0.6914], ["Al", 0.9514, 0.6723, 0.9091], ["O", 0.99, 0.9153, 0.8462], ["P", 0.5202, 0.9579, 0.8072], ["O", 0.4537, 0.972, 0.7685], ["P", 0.6516, 0.8093, 0.5402], ["O", 0.1487, 0.5694, 0.9883], ["O", 0.9599, 0.9809, 0.651], ["P", 0.8957, 0.9422, 0.8209], ["O", 0.4739, 0.2875, 0.9574], ["P", 0.1635, 0.6074, 0.6734], ["O", 0.5294, 0.6206, 0.813], ["P", 0.4809, 0.7286, 0.8247], ["P", 0.3967, 0.0713, 0.7481], ["O", 0.8757, 0.2601, 0.962], ["O", 0.6775, 0.6954, 0.6499], ["O", 0.7853, 0.0621, 0.6785], ["O", 0.5533, 0.9161, 0.9005], ["O", 0.0614, 0.5469, 0.695], ["Al", 0.3816, 0.4397, 0.5844], ["P", 0.3802, 0.6988, 0.597], ["O", 0.6987, 0.49, 0.8693], ["O", 0.5259, 0.144, 0.8944], ["O", 0.4549, 0.03, 0.4724], ["O", 0.1688, 0.2222, 0.8287], ["Al", 0.6437, 0.5289, 0.8235], ["O", 0.0811, 0.355, 0.6379], ["O", 0.5091, 0.4904, 0.9673], ["O", 0.9539, 0.0517, 0.7173], ["P", 0.9358, 0.5566, 0.7723], ["O", 0.2219, 0.9118, 0.674], ["O", 0.8673, 0.6511, 0.7677], ["O", 0.3422, 0.8805, 0.4467], ["P", 0.6183, 0.6866, 0.6147], ["O", 0.7217, 0.6597, 0.8255], ["O", 0.3239, 0.268, 0.4848], ["O", 0.3081, 0.1224, 0.7706], ["O", 0.555, 0.8336, 0.8083], ["O", 0.8659, 0.864, 0.4471], ["P", 0.0011, 0.0178, 0.5238], ["P", 0.0282, 0.793, 0.5588], ["O", 0.2364, 0.3902, 0.8587], ["O", 0.8982, 0.7969, 0.931], ["O", 0.1207, 0.0643, 0.5378], ["O", 0.14, 0.3878, 0.7363], ["O", 0.2126, 0.8701, 0.8884], ["O", 0.0651, 0.5709, 0.7657], ["O", 0.6116, 0.1404, 0.9759], ["P", 0.6852, 0.0628, 0.7067], ["P", 0.8434, 0.2352, 0.9214], ["O", 0.4091, 0.9923, 0.5856], ["Al", 0.2648, 0.4831, 0.8948], ["O", 0.2953, 0.7429, 0.6232], ["O", 0.4418, 0.9855, 0.8384], ["O", 0.2146, 0.9433, 0.6024], ["O", 0.5577, 0.8895, 0.536], ["P", 0.9988, 0.4867, 0.8486], ["O", 0.148, 0.0525, 0.8991], ["O", 0.8225, 0.0374, 0.8294], ["O", 0.986, 0.5992, 0.9506], ["P", 0.8194, 0.3865, 0.5708], ["O", 0.0331, 0.5445, 0.5187], ["O", 0.3245, 0.9409, 0.5147], ["O", 0.0795, 0.7921, 0.5973], ["O", 0.3296, 0.4008, 0.9842], ["O", 0.9158, 0.8769, 0.995], ["O", 0.786, 0.5993, 0.5106], ["O", 0.0738, 0.1175, 0.7681], ["P", 0.3288, 0.3878, 0.498], ["O", 0.0265, 0.4079, 0.9697], ["O", 0.8772, 0.4427, 0.4655], ["P", 0.5489, 0.25, 0.7183], ["P", 0.8904, 0.9035, 0.9531], ["P", 0.1536, 0.4312, 0.6148], ["O", 0.3254, 0.0674, 0.6443], ["O", 0.8204, 0.3465, 0.8985], ["P", 0.077, 0.5152, 0.9578], ["Al", 0.0993, 0.4077, 0.5284], ["O", 0.6626, 0.1956, 0.7101], ["O", 0.8741, 0.1571, 0.773], ["P", 0.6376, 0.3517, 0.789], ["O", 0.6194, 0.0274, 0.8076], ["Al", 0.5985, 0.2077, 0.928], ["O", 0.8811, 0.7101, 0.8666], ["P", 0.0665, 0.4789, 0.7323], ["P", 0.146, 0.1626, 0.5641], ["O", 0.7384, 0.495, 0.9388], ["P", 0.9144, 0.0669, 0.6742], ["O", 0.2456, 0.6706, 0.4786], ["P", 0.6785, 0.6273, 0.4919], ["O", 0.1221, 0.7211, 0.6661], ["P", 0.4241, 0.4055, 0.9562], ["O", 0.9232, 0.4984, 0.8127], ["Al", 0.1406, 0.8878, 0.8447], ["O", 0.8691, 0.499, 0.573], ["O", 0.6527, 0.7725, 0.5838], ["O", 0.0851, 0.696, 0.8928], ["O", 0.7738, 0.952, 0.9533], ["O", 0.3459, 0.0123, 0.9101], ["O", 0.2639, 0.132, 0.5805], ["O", 0.6081, 0.6973, 0.5208], ["P", 0.781, 0.7448, 0.8466], ["O", 0.637, 0.1363, 0.446], ["O", 0.2113, 0.9449, 0.9558], ["O", 0.2665, 0.5844, 0.692], ["O", 0.2519, 0.061, 0.4623], ["P", 0.3024, 0.0272, 0.603], ["P", 0.961, 0.0807, 0.7596], ["O", 0.4851, 0.2872, 0.6866], ["Al", 0.4211, 0.8992, 0.5475], ["P", 0.1502, 0.3007, 0.8611], ["Al", 0.7402, 0.1055, 0.7911], ["O", 0.689, 0.6933, 0.4561], ["O", 0.0674, 0.1626, 0.597], ["O", 0.3779, 0.3926, 0.5377], ["P", 0.8843, 0.3411, 0.4903], ["P", 0.2306, 0.9691, 0.9136], ["O", 0.886, 0.3054, 0.5933], ["O", 0.6849, 0.2393, 0.7966], ["O", 0.105, 0.4489, 0.5762], ["O", 0.9883, 0.9129, 0.5498], ["Al", 0.1135, 0.6485, 0.4934], ["O", 0.1533, 0.7498, 0.8301], ["O", 0.5893, 0.7413, 0.9348], ["O", 0.6081, 0.5276, 0.4832], ["O", 0.7175, 0.4483, 0.7863], ["O", 0.5585, 0.3966, 0.818], ["O", 0.3676, 0.7537, 0.8175], ["O", 0.7573, 0.8428, 0.5261], ["O", 0.1502, 0.5472, 0.633], ["O", 0.9363, 0.1796, 0.9008], ["O", 0.6216, 0.3466, 0.9129], ["O", 0.037, 0.6409, 0.452], ["O", 0.0992, 0.5593, 0.839], ["Al", 0.0439, 0.1134, 0.9248], ["O", 0.6632, 0.636, 0.0008], ["O", 0.4899, 0.1563, 0.7442], ["O", 0.0299, 0.9826, 0.4839], ["Al", 0.4674, 0.0249, 0.8861], ["O", 0.9355, 0.1861, 0.6632], ["O", 0.2712, 0.3913, 0.612], ["Al", 0.9888, 0.2528, 0.6238], ["O", 0.7256, 0.0354, 0.7462], ["O", 0.3603, 0.0209, 0.7105], ["O", 0.7399, 0.1699, 0.9193], ["O", 0.6989, 0.385, 0.5831], ["P", 0.5876, 0.7996, 0.8977], ["O", 0.9701, 0.9888, 0.9383], ["O", 0.4906, 0.7074, 0.6203], ["O", 0.3906, 0.767, 0.5615], ["O", 0.131, 0.2579, 0.8996], ["O", 0.8088, 0.3547, 0.5276], ["Al", 0.1768, 0.8237, 0.634], ["O", 0.9989, 0.326, 0.5052], ["O", 0.092, 0.1494, 0.9717], ["O", 0.8159, 0.8393, 0.8181], ["O", 0.9405, 0.9613, 0.779], ["O", 0.036, 0.3667, 0.8474], ["O", 0.6236, 0.5727, 0.5936], ["O", 0.9361, 0.46, 0.7416], ["P", 0.1557, 0.6621, 0.86], ["O", 0.3819, 0.4356, 0.9169], ["O", 0.1498, 0.4947, 0.9232]]}, "definitions": "The barrier for holes is the channel's valence edge less the insulator's, and that for electrons is the insulator's conduction edge less the channel's. By our own rule, the glass's valence edge passes over one filled level for every 20 anions, which in oxides usually puts it 0.2 to 0.7 eV under the highest, and with nitrogen can put it further. Its conduction edge passes over up to as many empty levels that are spread over fewer than ten atoms.", "run_times": ["r²SCAN and HSE06 on the channel's crystal in our DFT code (8 atoms): 64 s on 16 vCPUs (AMD EPYC).", "melt, quench and vibrations of the glass with PET-MAD, 6 runs (115 atoms): 2,138 to 3,183 s each on 4 vCPUs (AMD EPYC).", "r²SCAN relaxation of the glass in our DFT code, 6 runs (115 atoms): 130 to 1,609 s each on 16 vCPUs (AMD EPYC, Intel Xeon).", "levels of the glass in our DFT code, once with HSE06 and twice with dielectric-dependent PBE0, 6 runs (115 atoms): 221 to 770 s each on 16 vCPUs (AMD EPYC, Intel Xeon).", "melt and quench of the insulator on the channel with PET-MAD, 10 runs (273 atoms): 757 to 1,792 s each on 16 vCPUs (AMD EPYC, Intel Xeon).", "r²SCAN relaxation of the stack in our DFT code, 10 runs (273 atoms): 435 to 1,713 s each on 16 vCPUs (AMD EPYC, Intel Xeon)."]}